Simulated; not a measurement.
{"formula": "SrPdSn", "space_group": "P2_1/c", "property": "band gap", "method": {"name": "HSE06, without phonons or spin–orbit coupling", "program": "dft", "known_error": "In our tests HSE06 closed several narrow gaps, of up to 0.3 eV, and an optical one of 0.75 eV. A zero can also be false where the real crystal has a lower symmetry."}, "values": {"band_gap_eV": 0.0, "band_gap_with_spin_orbit_eV": null}, "structure": {"cell": {"a": 6.683, "b": 6.796, "c": 8.372, "beta": 122.47}, "sites": [["Sr", "4e", 0.2135, 0.1399, 0.4146], ["Pd", "4e", 0.3718, 0.5948, 0.3188], ["Sn", "4e", 0.2436, 0.6265, 0.5669]], "relaxed_in": "r²SCAN", "starting_structure": "a calculated one from the Alexandria database"}, "ground_state": {"method": "r²SCAN", "program": "dft", "energy_above_hull_meV_per_atom": 0, "band_gap_eV": 0.0, "band_gap_with_spin_orbit_eV": 0.0, "magnetic_order": "none"}, "notes_on_the_results": {"notes": ["HSE06 with spin–orbit coupling wasn't run, since so plain a metal would have no gap with it either."]}, "run_times": {"this_property": ["HSE06 single point with band energies (12 atoms, 48 k-points, bands at 8 k-points): 38 s on 16 vCPUs (AMD EPYC)."]}}